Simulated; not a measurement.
{"formula": "Ca2Ni2Au", "space_group": "Immm", "property": "optical response and colour of a metal", "method": {"name": "r²SCAN", "program": "dft", "known_error": "In our tests on 21 metals, its reflectance near 633 nm missed the measured one by 4 percentage points in the median, but by 19 to 28 in copper, TiN and AuAl₂, and in an earlier test by 38 in VN."}, "notes": ["The spectrum is that of independent particles, without local fields or spin–orbit coupling. The free electrons' damping isn't calculated, but taken as 0.1 eV. The transitions between bands are smeared by 0.1 eV, and their lifetimes, which would smooth peaks and dips, are left out.", "A reflectance is a flat surface's at normal incidence, and the colour is that of its mirror reflection in daylight. They and ε are means over polarisations. The film is free-standing and has that mean ε, and the sunlight is AM1.5G. The sphere is far smaller than the wavelength, and a value for a range is a mean over photon energy. The dip is the lowest clear local minimum from 390 to 750 nm, and its place is only rough.", "r²SCAN puts the filled d bands of Au too high, so any transitions from them begin too low, in a true metal by some tenths of an eV.", "The lowest plasmon is taken as the first energy at which ε₁ rises through zero with an ε₂ under 2, or under 5 if that zero is sharp. The strongest peak of energy loss can lie far higher. Over 8 eV ε₁ often grazes zero, so the plasmon can be many eV wide, and another zero could have counted. Its energy hasn't been tested against measurement."], "values": {"unscreened_plasma_energy_of_free_electrons_eV": 3.86, "least_unscreened_plasma_energy_over_polarisations_eV": 3.48, "polarisation_of_plasmon_and_onset": "along b", "lowest_plasmon_eV": 8.95, "interband_onset_eV": null, "reflectance_percent": {"450 nm": 52, "550 nm": 52, "633 nm": 50, "650 nm": 50}, "permittivity_at_633_nm": {"ε1": -0.49, "ε2": 15}, "dip_in_reflectance": {"wavelength_nm": 630, "reflectance_percent": 50}, "interband_ε2": {"0.5 eV": 65, "0.75 eV": 35, "1 eV": 23, "1.25 eV": 25, "1.5 eV": 17, "2 eV": 15, "3 eV": 9.2, "5 eV": 3.6}, "plasmonic_quality_−ε1/ε2_at_633_nm": 0.03, "colour_CIELAB": {"L*": 77, "a*": -2, "b*": 0, "C*": 2}, "sunlight_absorbed_by_an_opaque_piece_percent": 44, "daylight_through_a_10_nm_film_percent": 30, "width_of_hyperbolic_range_eV": 0.0, "absorption_of_a_small_sphere_in_water_um2_per_um3": {"400 to 700 nm": 18, "700 to 1350 nm": 6.8}, "mean_interband_ε2_from_800_to_2500_nm": 30}, "structure": {"cell": {"a": 4.344, "b": 5.174, "c": 8.551}, "sites": [["Ca", "4i", 0, 0, 0.2996], ["Ni", "4g", 0, 0.271, 0], ["Au", "2b", 0, 0.5, 0.5]], "relaxed_in": "r²SCAN", "starting_structure": "a guess, made by putting other elements into a known structure and scaling its cell"}, "ground_state": {"method": "r²SCAN", "program": "dft", "energy_above_hull_meV_per_atom": 85, "magnetic_order": "none"}, "notes_on_the_results": {"notes": ["The free electrons' plasma energy is 3.86 eV (3.9 along a, 4.2 along b and 3.5 along c). The plasmon is given for light polarised along b, where the crystal conducts best. That polarisation's ε₁ first rises through zero at 5.82 eV, but with an ε₂ of 2.9 that is too damped to count as a plasmon. With such a loss a zero counts only if its width is under a fifth of its energy, and this one's width is more than that energy. The lowest zero that is sharp, or has little loss, is the plasmon at 8.95 eV.", "Up to 8 eV, the mean ε₂ of the transitions between bands has a local peak of 69 at 0.4 eV. For light polarised along b, the ε₂ of the transitions between bands is already over 1 at 0.3 eV, the lowest energy that is looked at, so no onset is given. A clear window, in which it stays under 1 just above the plasmon, is looked for only where the plasmon lies under 5 eV.", "At 633 nm, by axis, ε is −3.8 + 15i along a, −4.6 + 18i along b and 6.9 + 11i along c. Depending on the polarisation, it reflects 54% along a, 58% along b and 38% along c, a contrast of 20 points.", "Between 0.5 and 5 eV, a small sphere of it in water absorbs with its most prominent peak at 4.32 eV, where its cross-section for each volume is 111 μm² per μm³ and ε is −2.9 + 2.8i for the polarisation that absorbs most. The sphere's plasmon needs ε₁ near −3.5 and a small ε₂.", "From 1.09 eV to 3.70 eV, ε₁ is negative for one polarisation and positive for another, and that is the widest of several such stretches. But to count as hyperbolic it has to be larger in size than ε₂ in both, and no such range is 0.05 eV wide. Within that stretch it comes nearest at 1.56 eV, where ε is −14 + 19i along a, −8.9 + 21i along b and 6.3 + 8.1i along c."]}, "run_times": {"this_property": ["r²SCAN single point with independent-particle optics (5 atoms, 600 k-points, 88 bands, k·p interpolation between the k-points): 67 s on 4 vCPUs (AMD EPYC)."]}}